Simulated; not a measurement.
{"formula": "NbIrGe", "space_group": "F-43m", "property": "effective masses", "method": {"name": "r²SCAN without spin–orbit coupling or phonons, as the bare bands' conductivity masses, averaged over each edge's carriers at 300 K", "program": "The DFT code and BoltzTraP2 26.3.1", "known_error": "In our tests against HSE06 with spin–orbit coupling, r²SCAN's mean masses were 8% off for the electrons of 12 semiconductors and 13% off for the holes of nine, which were mostly too light."}, "notes": ["The distance to the next band is the least at one k-point, among the states within 0.1 eV of the edge.", "Spin–orbit coupling on its heavy atoms can change the masses markedly.", "Spin–orbit coupling splits a degenerate valence top, and in our tests on nine cubic crystals made the holes' density-of-states mass 1.8 times lighter.", "The remaining notes are on the crystal's structure and ground state.", "In an intermetallic compound, boride, carbide or silicide of a transition metal, the gap in r²SCAN can be too wide as well as too narrow."], "values": {"electron_mass_mₑ": 0.27, "electron_density_of_states_mass_mₑ": 0.6, "effective_density_of_conduction_states_at_300_K_per_cm3": 1.2e+19, "conduction_bottom_at": "X", "distance_to_the_next_conduction_band_eV": 1.18, "hole_mass_mₑ": 0.71, "hole_density_of_states_mass_mₑ": 3.0, "effective_density_of_valence_states_at_300_K_per_cm3": 1.3e+20, "valence_top_at": "L", "distance_to_the_next_valence_band_eV": 0.0}, "structure": {"cell": {"a": 5.987}, "sites": [["Nb", "4a", 0, 0, 0], ["Ir", "4c", 0.25, 0.25, 0.25], ["Ge", "4b", 0.5, 0.5, 0.5]], "relaxed_in": "r²SCAN", "starting_structure": "a calculated one from the Alexandria database"}, "ground_state": {"method": "r²SCAN", "program": "dft", "energy_above_hull_meV_per_atom": 0, "magnetic_order": "none"}, "notes_on_the_results": {"notes": ["Two bands meet at the valence top."]}, "run_times": {"this_property": ["r²SCAN single point with band energies, 6 runs (3 atoms, 432 k-points): from 7 s (bands at 45 k-points) to 11 s (bands at 320 k-points) on 4 vCPUs (AMD EPYC), summing to 57 s.", "BoltzTraP2, band interpolation and Boltzmann transport (3 atoms, 4 bands, 600 irreducible k-points): 57 s on 4 vCPUs (AMD EPYC).", "Together these used 7.6 vCPU-minutes."]}}